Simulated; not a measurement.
{"formula": "MnFeBr4", "space_group": "C2/m", "property": "electric field gradients and quadrupole couplings", "method": {"name": "r²SCAN+U+rVV10 (U = 1.7 eV on Mn and 2.5 eV on Fe)", "program": "dft", "known_error": "In our tests on 74 crystals, none a known magnet or with a U, 83 quadrupole couplings lay typically 10% from the measured ones, but small ones can be far off, and in four salts with nearly degenerate d orbitals Fe's Mössbauer splittings were mostly 1.6 to 3 times too large."}, "notes": ["The gradients are for atoms at rest. Vzz is the tensor's principal value of largest size. A coupling is the size of eQVzz/h, for the isotope's tabulated quadrupole moment Q (Stone, IAEA, INDC(NDS)-0833, 2021). A site's number counts its element's sites in the structure's order.", "The gradients are those of the magnetic state, whose order, uneven filling of the orbitals or slight distortion can give a site a gradient or an asymmetry that the structure's symmetry forbids. Where it makes a site's atoms differ, the largest is given. An NQR line leaves out the hyperfine field of that order, which would split it.", "The remaining notes are on the crystal's structure and ground state.", "In our tests on five chlorides and bromides, the gap in r²SCAN with a U was up to 1.5 eV too narrow.", "r²SCAN+U+rVV10 can choose the wrong magnetic order, or give one to a crystal that really has none.", "With a U, an order of the d orbitals can distort a crystal far more than it really does."], "caution": "The crystal's structure or ground state is in some doubt; see the notes after the results.", "values": {"sites": {"Mn": {"Vzz_1e21_V_per_m2": 0.26, "asymmetry": 0.49, "isotope": "55Mn", "quadrupole_coupling_size_MHz": 2.1, "highest_NQR_line_MHz": 0.603}, "Fe": {"Vzz_1e21_V_per_m2": 20.4, "asymmetry": 0.07}, "Br1": {"Vzz_1e21_V_per_m2": -5.4, "asymmetry": 0.38, "Vzz_axis": "along c", "isotope": "79Br", "quadrupole_coupling_size_MHz": 40.3, "highest_NQR_line_MHz": 20.6}, "Br2": {"Vzz_1e21_V_per_m2": -1.79, "asymmetry": 0.4, "Vzz_axis": "at 59° to its shortest bond (to Mn)", "isotope": "79Br", "quadrupole_coupling_size_MHz": 13.4, "highest_NQR_line_MHz": 6.87}}}, "structure": {"cell": {"a": 6.643, "b": 3.791, "c": 12.697, "beta": 100.35}, "sites": [["Mn", "2a", 0, 0, 0], ["Fe", "2d", 0, 0.5, 0.5], ["Br", "4i", 0.206, 0, 0.6182], ["Br", "4i", 0.3751, 0, 0.1231]], "relaxed_in": "r²SCAN+U+rVV10 (U = 1.7 eV on Mn and 2.5 eV on Fe)", "starting_structure": "a calculated one, made by putting other elements into a structure from the Materials Project or the Crystallography Open Database and relaxing it with the learned potential PET-OMat"}, "ground_state": {"method": "r²SCAN+U+rVV10", "program": "dft", "energy_above_hull_meV_per_atom": 2, "magnetic_order": "ferrimagnetic"}, "notes_on_the_results": {"notes": ["By Löwdin's projections, Br1's p orbital along the axis of Vzz holds 1.88 electrons, and the two across it 1.84 each on average; Br2's p orbital along the axis of Vzz holds 1.87 electrons, and the two across it 1.85 each on average. These counts move charge from anions to cations, so they compare only between sites with like neighbours, and to about 0.03 electron. In our tests an imbalance of under 0.2 electron followed the gradient poorly.", "The remaining notes are on the crystal's structure and ground state.", "The crystal's structure is within 0.1 Å of space group R-3m.", "The crystal's relaxation began in space group R-3m with 6 atoms in the primitive cell, and didn't keep that symmetry.", "The electrons with a U may settle in several states, and this is the lowest that a search found in this cell."]}, "run_times": {"this_property": ["r²SCAN+U+rVV10 single point with electric field gradients (6 atoms, 240 k-points, spin-polarised): 30 s on 16 vCPUs (Intel Xeon).", "r²SCAN+U+rVV10 single point (6 atoms, 240 k-points, spin-polarised): 16 s on 16 vCPUs (Intel Xeon).", "Together these used 12 vCPU-minutes."]}}